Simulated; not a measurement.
{"formula": "Mg2MnTe3", "space_group": "Cc", "property": "relaxed structure and formation energy", "method": {"name": "r²SCAN+rVV10", "program": "dft", "known_error": "On compounds with a large volume per atom in our tests, it missed measured formation enthalpies by 0.06 eV per atom and volumes by 1.7% on average. Its competing phases and elements may have used one too. Put on one zero, their energies agreed within 0.13 meV per atom in nine of ten, but about one magnetic run in fifty ended in another state."}, "notes": ["A learned potential took the relaxation's first steps, and DFT finished it. No distortion of lower symmetry was looked for, except any that an order of spins or orbitals brings, so the crystal may be unstable against one.", "The values with spin–orbit coupling rest on a further run, with no atom moved and the spins started along c. All the others leave it out.", "The hull is built from a list of measured and predicted phases of these elements, in the same method. Most of those were relaxed by a learned potential and then loosely by DFT, which in a few left the potential's cell as it was.", "In our tests the cohesive energies of 22 transition metals missed by 0.4 eV per atom on average, and a compound carries its elements' errors in proportion.", "A label such as Mg1 counts that element's sites, in the structure's order.", "The formation energy is relative to hcp Mg, antiferromagnetic δ-Mn (lower in r²SCAN+rVV10 than its usual form) and trigonal Te.", "Our list of phases has no other structure of this formula, so none was compared.", "Its gap is called direct or indirect in the zone of the magnetic cell, which is twice as large as the crystal's primitive cell and folds its bands.", "Without a U, the gap in r²SCAN+rVV10 of a compound with moments on an open d shell can be several times too narrow.", "With spin–orbit coupling a gap in r²SCAN+rVV10 is usually too narrow, so it needn't be nearer the real one than the gap without.", "r²SCAN+rVV10 can choose the wrong magnetic order, or give one to a crystal that really has none."], "caution": "Some of these results are doubtful; see the notes after them.", "values": {"formation_energy_eV_per_atom": -0.86, "energy_above_hull_meV_per_atom": 16, "cohesive_energy_eV_per_atom": 3.29, "band_gap_eV": 2.52, "gap_is_direct": false, "least_direct_gap_eV": 2.65, "density_g_per_cm3": 4.13, "volume_Å3_per_atom": 32.61, "magnetic_order": "antiferromagnetic", "kind_of_order_is_decided_in_this_method": true, "net_moment_μB_per_formula_unit": 0.0, "formation_energy_with_spin_orbit_eV_per_atom": -0.85, "band_gap_with_spin_orbit_eV": 2.33, "dimensions_of_bonding": 3, "is_polar": true, "nearest_neighbours_Å": {"Mn–Te": 2.73, "Mg–Te": 2.78}, "neighbours": {"Mg1": "4 Te (2 at 2.78 and 2 at 2.79 Å) [MgTe₄ tetrahedron]", "Mg2": "4 Te (2 at 2.78 and 2 at 2.79 Å) [MgTe₄ tetrahedron]", "Mn": "4 Te at 2.73 Å [MnTe₄ tetrahedron]", "Te1": "2 Mn at 2.73 Å and 2 Mg at 2.79 Å", "Te2": "1 Mn at 2.73 Å and 3 Mg (2 at 2.78 and 1 at 2.79 Å)", "Te3": "1 Mn at 2.73 Å and 3 Mg (2 at 2.78 and 1 at 2.79 Å)"}, "lowest_mixture_of_other_formulas": [{"formula": "MgTe", "space_group": "P6_3mc", "share_of_atoms": 0.667, "formation_energy_eV_per_atom": -1.029, "structure_is_from": "the Materials Project"}, {"formula": "MnTe", "space_group": "P4/nmm", "share_of_atoms": 0.333, "formation_energy_eV_per_atom": -0.568, "structure_is_from": "our own calculations"}], "energy_above_that_mixture_meV_per_atom": 16}, "structure": {"cell": {"a": 7.832, "b": 13.558, "c": 7.817, "beta": 109.44}, "sites": [["Mg", "4a", 0, 0.0835, 0], ["Mg", "4a", -0.0004, 0.2514, 0.4998], ["Mn", "4a", 0.4997, 0.0822, 0.5], ["Te", "4a", 0.1217, 0.4197, 0.3702], ["Te", "4a", 0.1229, 0.2532, 0.8773], ["Te", "4a", 0.13, 0.0839, 0.3776]], "relaxed_in": "r²SCAN+rVV10", "before_relaxation": {"source": "a calculated one from the Alexandria database", "space_group": "Cc", "cell": {"a": 7.895, "b": 13.685, "c": 7.912, "beta": 109.52}, "sites": [["Mg", "4a", 0, 0.0836, 0], ["Mg", "4a", 0.0008, 0.2514, 0.5008], ["Mn", "4a", 0.4997, 0.0822, 0.4996], ["Te", "4a", 0.1203, 0.4202, 0.3688], ["Te", "4a", 0.1225, 0.2542, 0.8781], ["Te", "4a", 0.1318, 0.0838, 0.3779]]}}, "notes_on_the_results": {"notes": ["Through its 4 Te, each Mg shares corners with 7 Mg (Mg–Te–Mg 108 to 109°) and 5 Mn. Through its 4 Te, Mn shares corners with 10 Mg and 2 Mn (Mn–Te–Mn 111°).", "The MnTe in the mixture lies 12 meV per atom below its usual form, which is in space group P6_3/mmc (COD 1537607).", "The relaxed crystal is itself among the listed phases, one from Alexandria.", "Its band edges weren't searched for again with spin–orbit coupling, so its gap with that may be too wide."]}, "run_times": {"relaxation_and_ground_state": ["The learned potential PET-OMat, first guess at the structure, which DFT may not use (12 atoms): 9 s on 4 vCPUs (Intel Xeon).", "r²SCAN+rVV10 single point, 5 runs (12 atoms, spin-polarised): from 18 s (3×3×3 k-mesh, light settings) to 33 s (36 k-points, light settings) on 4 vCPUs (AMD EPYC), summing to 1.9 min.", "r²SCAN+rVV10 single point, 10 runs (spin-polarised): from 8 s (12 atoms, 3×3×3 k-mesh, light settings) to 43 s (24 atoms, 60 k-points) on 16 vCPUs (AMD EPYC), summing to 3.1 min.", "r²SCAN+rVV10 relaxation, 2 runs (spin-polarised, 4 steps): 14 s (12 atoms, 3×3×3 k-mesh) and 37 s (24 atoms, 18 k-points) on 16 vCPUs (AMD EPYC).", "r²SCAN+rVV10 single point with band energies, 5 runs (24 atoms, spin-polarised): from 33 s (12 k-points, bands at 11 k-points) to 4.7 min (60 k-points, bands at 85 k-points) on 16 vCPUs (AMD EPYC), summing to 10 min.", "r²SCAN+rVV10+SOC single point with band energies (24 atoms, 12 k-points, bands at 11 k-points): 7.2 min on 16 vCPUs (AMD EPYC).", "Together these used 5.8 vCPU-hours."]}}